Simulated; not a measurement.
{"formula": "KAgZnBr4", "space_group": "P2_1/m", "property": "refractive index and optical absorption", "method": {"name": "r²SCAN+rVV10 by independent particles, moved to HSE06's gap, without excitons, local fields, phonons or spin–orbit coupling", "program": "dft", "known_error": "In our tests on 54 crystals with direct gaps over 1.2 eV, it missed the refractive index measured below the gap by 3% on average, while Abbe numbers were about a quarter too high, and absorption near the edge was often only half the measured."}, "notes": ["The onsets share the error of HSE06's gap. In our tests on 80 compounds of Cu or Ag, HSE06 missed the measured gap by 0.35 eV on average, and was usually too narrow.", "The remaining notes are on the crystal's structure and ground state.", "r²SCAN+rVV10 puts Cu's and Ag's filled d levels too high, so such a compound's gap is typically 1 to 2 eV too narrow, and can close."], "values": {"refractive_index_at_long_wavelengths": 1.86, "electronic_permittivity": 3.46, "refractive_index_at_589_nm": 1.9, "refractive_index_at_589_nm_by_polarisation": {"along b": 1.88, "at 52° from a": 1.89, "at 36° from c": 1.92}, "birefringence_at_long_wavelengths": 0.04, "birefringence_at_589_nm": 0.041, "abbe_number": 30, "onset_of_direct_absorption_at_1_per_μm_eV": 4.35, "onset_above_band_gap_eV": 0.35, "onset_of_direct_absorption_at_10_per_μm_eV": 5.2, "direct_absorption_at_589_nm_per_μm": 0, "efficiency_of_an_ideal_solar_cell_0.5_μm_thick_by_direct_absorption_percent": 0.0}, "structure": {"cell": {"a": 6.565, "b": 7.326, "c": 8.711, "beta": 105.62}, "sites": [["K", "2e", 0.2269, 0.25, 0.0569], ["Ag", "2e", 0.1988, 0.25, 0.5426], ["Zn", "2e", 0.7785, 0.25, 0.6789], ["Br", "2e", 0.5329, 0.25, 0.4226], ["Br", "2e", 0.62, 0.25, 0.8947], ["Br", "4f", 0.0305, -0.0014, 0.7222]], "relaxed_in": "r²SCAN+rVV10", "starting_structure": "a calculated one from the Alexandria database"}, "ground_state": {"method": "r²SCAN+rVV10", "program": "dft", "energy_above_hull_meV_per_atom": 28, "magnetic_order": "none"}, "notes_on_the_results": {"notes": ["Every transition is moved up by 0.79 eV, which makes the least direct gap 4.02 eV, as in HSE06. The band gap in HSE06 is 3.99 eV, and without phonons nothing is absorbed between the two.", "The transition across r²SCAN+rVV10's least direct gap, at Γ, is forbidden or nearly so: its Kane energy 2|p|²/m is under 0.01 eV. The first transition at that point whose mean Kane energy is 1 eV or more lies 0.23 eV higher.", "Direct absorption that is under 1 per μm, but can still matter in a thick piece, begins at the least direct gap of 4.02 eV.", "Some polarisation reaches 1 per μm at 4.27 eV, and at 4.82 eV all of them do, a spread of 0.55 eV. The first polarisation lies along b and the last at 6° from c, 90° apart.", "Up to 11 eV, the mean ε₂, smoothed by 0.1 eV, has a peak of 6.5 at 8.1 eV."]}, "run_times": {"this_property": ["HSE06 single point with band energies (14 atoms, 18 k-points, bands at 7 k-points): 25 s on 16 vCPUs (Intel Xeon).", "r²SCAN+rVV10 single point with independent-particle optics (14 atoms, 48 k-points, 24-point k-mesh for the optics, 140 bands, k·p interpolation between the k-points): 93 s on 4 vCPUs (Intel Xeon).", "r²SCAN+rVV10 single point with independent-particle optics (14 atoms, 48 k-points, 1 k-point for the optics, 31 empty bands): 41 s on 4 vCPUs (Intel Xeon).", "Together these used 16 vCPU-minutes."]}}